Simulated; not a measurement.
{"film": "Ni2Al3", "face": "Ni₂Al₃(10-11)", "precursor": "Ni(dmap)2", "co_reactants": ["AlH3(N(CH3)3)"], "abbreviations": {"Hdmap": "1-dimethylamino-2-propanol, C5H13NO", "dmap": "1-dimethylamino-2-propoxide, C5H12NO"}, "about": "A calculated cycle of thermal atomic layer deposition (ALD), in growth on one face of the film itself, so it says nothing of nucleation on another material. Its values are calculated, and use a measurement only where they say so. The precursor and the process may never have been tried, and volatility wasn't calculated. * marks an adsorbed species, (g) a gas and (s) a solid. Formulas show which atoms are joined, and no multiple bonds.", "caveat": "In rev-vdW-DF2's tests of this slab with Cl, CO and an adatom, a finer k-mesh than the energies' moved an energy of adsorption by up to 0.01 eV (0.9%), a wider cell (where the site was the same) by 0.01 eV (0.9%), and more held layers by 0.04 eV (2.9%), where the percentages are of those energies' mean size.", "series": ["Thermal ALD on Ni₂Al₃(10-11) with AlH3(N(CH3)3), in which the metal's precursor changes", "Thermal ALD on Ni₂Al₃(10-11) from Ni(dmap)2, in which the co-reactant changes", "Thermal ALD from Ni(dmap)2 and AlH3(N(CH3)3), in which the film or its face changes"], "conditions": "Ni(dmap)2 at 10 Pa for 2 s, then AlH3(N(CH3)3) at 100 Pa for 10 s, each followed by 5 s in vacuum.", "method": {"slab": "The slab was cut from the crystal at rev-vdW-DF2's lattice (a = 4.023, c = 4.895 Å), and is 8.5 Å thick, with its lowest 56% of atoms held and Al outermost. In rev-vdW-DF2 it had the lowest surface energy of 27 endings of 9 low-index faces that aren't polar, each in its smallest cell, at chemical potentials midway between those of the film's equilibria with its two neighbouring solids.", "dft": "Plane-wave PAW DFT in our DFT code. Each adsorbed fragment and each step was calculated alone on a slab about 11 to 14 Å wide. Learned potentials proposed poses and paths, and rev-vdW-DF2 gave the structures and the adsorbates' harmonic vibrations. r²SCAN+rVV10, optB88-vdW and RPBE are single points on those. optB88-vdW is close kin to rev-vdW-DF2, so their agreement shows little. RPBE has no dispersion, and can leave a molecule unbound on those structures, which acts as a false barrier to its landing, so its kinetics means little for bulky precursors.", "network": "The steps were listed by rule: the loss of each ligand, the scissions of small fragments, chosen transfers of H and of ligands, and the ways to volatile products. A step outside that list may be faster. A metal complex or silane that any of our cycles doses is taken only in the pose in which it lands, even where a step makes it on the face. Some have a form that is lower by 0.2 to about 2 eV, so such a step can be far too slow. A larger ligand breaks down only by the one or two routes that a rough search with the learned potential PET-MAD found easiest, and takes H in one order. That choice matters: for one Ru precursor, adding other cycles' carbon fragments cut the growth 7 to 600 times, and the precursor's own deposition thousands of times. The co-reactant by itself runs on all this cycle's steps, which depend on the precursor's ligands, so its own deposit, and whether growth counts as self-limited, can differ greatly between cycles on one face.", "rates": "Harmonic transition-state theory, on the adsorbates' own modes less a saddle's lowest, with those under 50 cm⁻¹ raised to that, and ideal gases with their full entropy. There's no tunnelling, and equivalent paths count once. Diffusion and a molecule's landing in its adsorbed state are assumed to have no barrier. An atom joins or leaves a solid, with no barrier, as a bare adatom. On a flat face a lone one usually lies well above the solid, so the last ligand may leave more easily at a real step or island. A metal atom can also do so with one of the face's O, as at a kink, and in a further run with one halogen. Either can give etching, which may or may not be real. Where DFT's layers of a compound film's own elements, or of Al or Zn, gather into islands, atoms also pass straight between those and the solids, which can speed etching as well as growth, though a step's values are a lone adatom's. Other atoms first have to leave theirs.", "simulation": "Our own mean-field rate equations, with 15 sites a nm² and nothing fitted to measurements, ran from the clean face for up to 100 cycles. Residues can go on building up for thousands, so even a growth that isn't marked as still changing may later fall, or stop. By-products never return, one with a metal, Si or B but no C or H leaves no faster than its vapour pressure in that functional allows (where it isn't also a reactant, and the calculated solids and 100 Pa of O2 can make it up; RPBE's is often many powers of ten above the others', and can give false etching), and the face keeps its structure. In a cycle, residues stay on top and block the face, and a solid that their chemical potentials favour is only noted. The precursor was also run by itself, on the steps that all its cycles on this face share, and once more with its metal's carbides, nitrides, oxides and phosphides free to grow and one atomic layer of the film within reach. Any carbon of its own can also become graphite, with no barrier, in a third such run, and in no other. In those three its own O, and its N except on a nitride, are crowded as its other fragments are. No other solid has a surface of its own, so the model can miss the growth of an oxide that ends a real window. The cycles ended sooner only where they repeated exactly, or were very slow to integrate. Any others are marked as still changing if their deposit varied by over 5% plus 0.005 atoms a nm² in the last 30, unless they swing. A swing's mean can depend on the time steps. The metal and each calculated compound of the film's two elements can grow, with no barrier to nucleation or to mixing, though a bare metal atom reaches a compound only through its pure solid, and one atomic layer of the earlier film can react in each cycle, or in the whole of a reactant's run by itself. Many windows rest on that depth. Bare foreign adatoms that are under 1e-20 a site name no solid, unless the face also holds islands of them, or bare carbon chains.", "crowding": "A fragment's binding weakens as in DFT's layers of it, or of one with the same two or more atoms other than H, and steeply beyond the densest, which a small cell can make too sharp for a large ligand. Any other, and NH3, is raised by the layer's spreading pressure times its van der Waals footprint, and if it's volatile by at most its binding. Any attraction in DFT's layers is left out, unless single atoms gather into islands. A gas with a calculated vapour pressure counts as volatile above 1e-4 Pa, a sharp switch that can itself start or stop the growth. Only this cycle's own layers lend their curves, so another cycle on this face may crowd the same fragment differently. A molecule that may lie on top of the layer takes almost no room, so one that evaporates slowly can pile up past a layer. A metal complex's saddle is raised as its reactants are, and any other by the mean of its two sides. There are no hydrogen bonds between unlike species, so NH3 and H2O are hindered too much. In 5678 of our rev-vdW-DF2 calculations of a fragment or a saddle in a layer of another, made after this rule was chosen, the mean rise was 0.52 eV, and 0.80 eV by this rule, whose mean error was 0.50 eV (77% of the rises' mean size). 40% of those layers were of O, CO, Cl or F, and 75% on pure metals. A full layer can jam, since a step's products need their whole size in it, which can give a false lack of growth. Growth can be very sensitive to those sizes: making one residue 7% smaller cut one cycle's a hundredfold, and giving fragments that differ only in H their own sizes, in place of one, moved some onsets by over 200 K, in several functionals alike. The model also assumes that H crowds only H, that bare metal atoms crowd only each other, that a co-reactant's own O, N, halogen, Si, B, Al or Zn species crowd only each other (but for O beside a halide or oxide precursor), and that all the rest crowd each other. In DFT's layers those groups do crowd each other. The assumption stands in for a real layer's defects and for reactions on top of it, so the groups' amounts can add up to more than a real face holds. One further run has a single group. Where a layer was calculated in two cells, and its lone fragment binds more strongly in the wider one than in the narrower, that gain is left out, as is any smaller repulsion. Once off its Al, the alane's amine is crowded with the precursor's residues, on its own layer's curve, but is raised by at most its binding."}, "checks_against_measurements": ["This model missed our pass mark against published processes (70% of each outcome right, and temperatures within 50 K, better than guessing their median and 75% in order). So did an earlier version, whose cases guided its changes. It ran at its own doses, on flat faces, and is fitted to no case, but wasn't built blind to any. Growth counted, self-limited or not, at any temperature that the paper tried, unless one foreign solid stayed favoured. The figures are rev-vdW-DF2's. Its new cases are too few for a pass. Of 6 processes that grew the metal, it grew it in 3, but all of those are just old cases with one more dose. In 6 that grew an oxide or a nitride, it grew no metal, but nothing else either. For 7 precursors, its temperatures of decomposition were a mean 219 K from the published ones (42% of the absolute temperature; +162 K with its sign), or 120 K (23%; +40 K) if their carbon can become graphite, against 85 K for guessing their median. Many of the published ones are only upper bounds, and one is disputed. On the old cases, which are no test of the changes, it grew the metal in 19 of the 24 that did (RPBE in 4, and rev-vdW-DF2 in 2 if every adsorbate crowds every other), and wrongly in 3 of the 11 that didn't. It was off by 78 K (16%; +58 K) in 18 lowest reported temperatures of growth, against 47 K for guessing, and by 267 K (50%; +255 K) in 8 of decomposition, or 126 K (24%; +37 K) with graphite, against 86 K. Temperatures outside 50 to 650 °C count as those ends, and without graphite 9 of the 15 precursors didn't decompose below 650 °C. Most of the processes that grew the metal burn the ligands of Ru, Rh or Ir, and none confirms the model's growth from a chloride, or of a silicide or an aluminide.", "The model also missed our pass mark on published processes for Co, Cu, Ni, Pt, W and four nitrides, with no silicide or aluminide among them. They were listed beforehand, but the model was then changed after runs on closely related cycles, and a few weren't calculated. In rev-vdW-DF2 it grew the metal in 13 of 15 that did (7 if every adsorbate crowds every other, and 4 in RPBE), though two of those were only a Cu precursor's own decomposition. The count stayed at 13 until more of nitrogen's steps were added, which made it 14, but that came after these results had been seen, so the gain is no test. It grew the metal in just 2 of 12 more that had been set aside as poorer tests. It grew a conducting nitride in 2 of 10 that did, and only from 450 °C. Of 28 that gave an oxide, another nitride or nothing, it wrongly grew the conductor in 11 (4 with that crowding), and nothing in 14. With O₂ or O₃ as the only co-reactant, all 12 processes of Co, Cu, Ni and W really gave oxides, but it gave the metal in 7. It was off by a mean 122 K (23% of the absolute temperature; +89 K with its sign) in 11 lowest reported temperatures of growth, most of all on the nitrides, against 79 K for guessing their median. In 11 temperatures of decomposition, many only bounds and none on Cu or Ni, it was off by 264 K (51%; +264 K), or 135 K (26%; +84 K) with graphite, against 66 K. Those figures count as 650 °C the 2 that didn't grow below that, and the 7 that didn't decompose (1 with graphite).", "Every one was too far uphill in every method, so the methods' spread doesn't show this error. VASP repeated three of them in all but RPBE, and was a further 0.05 to 0.36 eV uphill (2% to 13% of the error). In rev-vdW-DF2, 93 differences between them of over 0.3 eV (5.1 on average) were 15% off, and 95% had the right sign. So rev-vdW-DF2 missed our pass mark (0.5 eV and 15%). For 3 that burn two precursors' ligands, the mean absolute error was 5.53 eV (8.9% of the mean size) in rev-vdW-DF2, 4.46 (7.1%) in r²SCAN+rVV10, 5.67 (9.1%) in optB88-vdW and 4.88 (7.8%) in RPBE. So rev-vdW-DF2 missed our pass mark (the same).", "Against 15 barriers of small molecules on Ru, Rh, Ir and NiAl, derived from measurements (three are those of functionals that match molecular beams, one of them RPBE), the mean absolute error was 0.41 eV (46% of the mean size) in rev-vdW-DF2, 0.50 (55%) in r²SCAN+rVV10, 0.35 (39%) in optB88-vdW and 0.16 (18%) in RPBE. On average rev-vdW-DF2 put the 7 from the gas 0.56 eV (77%) too low, the 5 splittings on the surface 0.29 eV (31%) too low and the 3 recombinations 0.28 eV (22%) too high. In rev-vdW-DF2, 29 differences between them of over 0.2 eV (0.87 on average) were 58% off, and 86% had the right sign. So rev-vdW-DF2 missed our pass mark (0.2 eV and 25%, with differences under 50% off and 85% right in sign). RPBE met it. Trends between faces are barely tested. No measured case had a halogen, a precursor or a large ligand, or was on Mo or a silicide.", "Against 9 binding energies of H, O and small molecules on Ru, Rh and Ir, derived from measurements, the mean absolute error was 0.33 eV (29% of the mean size) in rev-vdW-DF2, 0.49 (43%) in r²SCAN+rVV10, 0.33 (29%) in optB88-vdW and 0.29 (25%) in RPBE. In rev-vdW-DF2, all of them were too strong. RPBE's error is mostly that of NH₃ and two alkanes, which it binds too weakly or not at all. In rev-vdW-DF2, 7 differences between them of over 0.2 eV (0.61 on average) were 25% off, and 100% had the right sign. So rev-vdW-DF2 missed our pass mark (0.2 eV and 25%, with differences under 50% off and 85% right in sign). Trends between faces are barely tested. No measured case had a halogen, a precursor or a large ligand, or was on Mo or a compound."], "this_network": {"fragments": 91, "steps": {"with a saddle": 139, "with no saddle on their lowest proposed path": 1, "with an estimated top": 1}, "layers": 20}, "how_steps_are_given": "Each functional's list is the reaction energy and the barrier (electronic, in eV), and log10 of the rate constant per second at 200, 300 and 400 °C. All are for the bare face, and count from reactants that lie apart, so crowding changes them. A rate is the constant times each reactant's coverage, and a landing's is for one site at its dose's pressure. The bonds and the prefactor are rev-vdW-DF2's, and the prefactor goes with the electronic barrier at 300 °C. The lists of fastest steps rank only scissions, chosen transfers and desorption, and not additions or most other reverse steps, which may be faster.", "cycle": {"simulation": "rev-vdW-DF2's at 50 °C", "outcome": "the cycles deposit an excess of the co-reactant's metal, off the film's composition, with solid Al2O3 favoured; a dose converts or removes nearly all of the main solid within reach, so the amounts may depend on that assumed depth; the co-reactant by itself, from the clean face, goes on depositing its own metal", "its last cycle's balance for each Ni atom, to two figures, without traces but with side reactions, which an endless supply of gas can make huge": "Ni(dmap)2(g) + 28 AlH3(N(CH3)3)(g) → 0.99 NiAl3(s) + 23 Al(s) + 2 AlH2(dmap)(g) + 28 N(CH3)3(g) + 39 H2(g)", "doubt": "For its gases to leave at 50 °C, the model's crowding has to weaken their binding: AlH2(dmap)'s by at least 1.2 eV. On a real face they may stay, or react in another way.", "route": "One closed route along that cycle's net flows, for one unit of NiAl3. Others run beside it, so its net reaction needn't be the balance.", "net": {"reaction": "Ni(dmap)2(g) + 5 AlH3(N(CH3)3)(g) → NiAl3(s) + 2 AlH2(dmap)(g) + 5 N(CH3)3(g) + 11/2 H2(g)", "electronic energy, and free energy at 200, 300 and 400 °C with each gas at 1 bar, in eV": {"rev-vdW-DF2": [-3.92, -8.19, -9.0, -9.83], "r²SCAN+rVV10": [-3.7, -7.96, -8.78, -9.6], "optB88-vdW": [-3.24, -7.5, -8.32, -9.15], "RPBE": [-5.01, -9.27, -10.09, -10.91]}, "agreement": "The functionals agree on the sign at 300 °C, where they differ by up to 1.77 eV, or 20% of its mean size.", "by_other_methods": {"about": "Enthalpy at 298 K, partly from measurement. The gases and the solid's free atoms are in each method, in Gaussians, with rev-vdW-DF2's vibrations. The atoms condense by their elements' measured enthalpies of sublimation (CRC Handbook, 2000), and a compound forms from its elements in rev-vdW-DF2. It has no spin–orbit coupling, whose lowering of a heavy atom would put deposition further downhill. No rate or simulation uses it. Against the tabulated enthalpies of 12 reductions of gaseous halides and oxides by H₂, the mean absolute error was 0.46 eV (20% of the mean size) in ωB97M-V, 0.55 (23%) in ωB97M(2) and 0.35 (15%) in CCSD(T). So ωB97M-V missed our pass mark (0.5 eV and 15%). On the 26 reactions by which the slabs' methods were checked, the mean absolute error was 0.72 eV (21% of the mean size) in ωB97M-V, 0.85 (25%) in ωB97M(2) and 0.32 (9.4%) in CCSD(T). On the 3 that burn ligands, the mean absolute error was 1.68 eV (2.7% of the mean size) in ωB97M-V, 1.68 (2.7%) in ωB97M(2) and 0.32 (2.1%) in CCSD(T) (on the 1 that gave a value). No scored case had Rh or Ir. The double hybrid ωB97M(2) can break down on Ni and Co complexes: it gives 4.0 eV for Ni(CO)4 → Ni + 4 CO, over twice CCSD(T)'s 1.9. No scored case had Co.", "enthalpy_at_25_°C_eV": {"CCSD(T)": -3.18, "ωB97M-V": -3.7, "ωB97M(2)": -2.72}}}, "doses": [{"dose": "Ni(dmap)2", "sum": "Ni(dmap)2(g) + 3 Al* → NiAl3(s) + 2 dmap*", "steps": [{"step": "Ni(dmap)2(g) → Ni(dmap)2*", "rev-vdW-DF2": [-5.39, 0.0, 3.7, 3.7, 3.6], "r²SCAN+rVV10": [-5.49, 0.0, 3.7, 3.7, 3.6], "optB88-vdW": [-5.6, 0.0, 3.7, 3.7, 3.6], "RPBE": [-3.44, 0.0, 3.7, 3.7, 3.6]}, {"step": "Ni(dmap)2* → Ni(dmap)* + dmap*", "rev-vdW-DF2": [-0.92, 0.33, 9.7, 10.3, 10.7], "r²SCAN+rVV10": [-0.83, 0.47, 8.2, 9.1, 9.7], "optB88-vdW": [-0.9, 0.3, 10.0, 10.6, 11.0], "RPBE": [-1.13, 0.45, 8.4, 9.3, 9.8], "log10_prefactor": 13.2}, {"step": "Ni(dmap)* → Ni* + dmap*", "rev-vdW-DF2": [0.2, 0.8, 4.0, 5.5, 6.5], "r²SCAN+rVV10": [0.34, 0.9, 3.0, 4.6, 5.8], "optB88-vdW": [0.18, 0.79, 4.1, 5.5, 6.6], "RPBE": [0.25, 0.94, 2.4, 4.2, 5.4], "log10_prefactor": 12.5}, {"step": "Ni* → Ni(s)", "reaction_energy_eV": {"rev-vdW-DF2": 0.06, "r²SCAN+rVV10": -0.2, "optB88-vdW": 0.13, "RPBE": 0.2}}, {"step": "1/3 Ni(s) + Al* → 1/3 NiAl3(s)", "times": "3", "reaction_energy_eV": {"rev-vdW-DF2": -0.47, "r²SCAN+rVV10": -0.54, "optB88-vdW": -0.41, "RPBE": -0.43}}]}, {"dose": "AlH3(N(CH3)3)", "sum": "5 AlH3(N(CH3)3)(g) + 2 dmap* → 2 AlH2(dmap)(g) + 3 Al* + 5 N(CH3)3(g) + 11/2 H2(g)", "steps": [{"step": "AlH3(N(CH3)3)(g) → AlH3(N(CH3)3)*", "times": "5", "rev-vdW-DF2": [-2.08, 0.0, 4.9, 4.9, 4.9], "r²SCAN+rVV10": [-2.41, 0.0, 4.9, 4.9, 4.9], "optB88-vdW": [-2.03, 0.0, 4.9, 4.9, 4.9], "RPBE": [-1.3, 0.0, 4.9, 4.9, 4.9]}, {"step": "AlH3(N(CH3)3)* → AlH2(N(CH3)3)* + H*", "times": "5", "rev-vdW-DF2": [0.09, 0.49, 9.1, 9.9, 10.5], "r²SCAN+rVV10": [0.17, 0.61, 7.9, 8.9, 9.7], "optB88-vdW": [0.06, 0.49, 9.1, 9.9, 10.5], "RPBE": [0.03, 0.41, 9.9, 10.6, 11.1], "log10_prefactor": 14.2}, {"step": "AlH2(N(CH3)3)* → AlH(N(CH3)3)* + H*", "times": "5", "rev-vdW-DF2": [-0.09, 0.36, 9.9, 10.5, 11.0], "r²SCAN+rVV10": [-0.05, 0.44, 9.1, 9.8, 10.4], "optB88-vdW": [-0.12, 0.37, 9.8, 10.5, 10.9], "RPBE": [-0.23, 0.32, 10.4, 10.9, 11.3], "log10_prefactor": 13.7}, {"step": "AlH(N(CH3)3)* → Al(N(CH3)3)* + H*", "times": "5", "rev-vdW-DF2": [-0.28, 0.29, 10.0, 10.5, 10.9], "r²SCAN+rVV10": [-0.28, 0.33, 9.6, 10.2, 10.6], "optB88-vdW": [-0.31, 0.26, 10.4, 10.8, 11.1], "RPBE": [-0.38, 0.35, 9.3, 9.9, 10.4], "log10_prefactor": 13.1}, {"step": "Al(N(CH3)3)* → Al* + N(CH3)3*", "times": "5", "rev-vdW-DF2": [-0.09, 0.68, 6.8, 7.9, 8.8], "r²SCAN+rVV10": [-0.04, 0.83, 5.1, 6.6, 7.7], "optB88-vdW": [-0.09, 0.65, 7.1, 8.3, 9.1], "RPBE": [0.21, 0.66, 7.0, 8.2, 9.0], "log10_prefactor": 13.9}, {"step": "Al* + dmap* → Al(dmap)*", "times": "2", "note": "Its top is the highest of several saddles.", "rev-vdW-DF2": [0.38, 1.12, 1.8, 3.8, 5.3], "r²SCAN+rVV10": [0.38, 1.22, 0.7, 3.0, 4.5], "optB88-vdW": [0.39, 1.09, 2.1, 4.1, 5.5], "RPBE": [0.24, 0.97, 3.4, 5.1, 6.4], "log10_prefactor": 13.6}, {"step": "Al(dmap)* + H* → AlH(dmap)*", "times": "2", "rev-vdW-DF2": [-0.02, 0.47, 7.9, 8.7, 9.3], "r²SCAN+rVV10": [-0.11, 0.43, 8.3, 9.1, 9.6], "optB88-vdW": [0.02, 0.5, 7.6, 8.5, 9.1], "RPBE": [0.06, 0.53, 7.3, 8.3, 8.9], "log10_prefactor": 12.9}, {"step": "AlH(dmap)* + H* → AlH2(dmap)*", "times": "2", "rev-vdW-DF2": [-0.13, 0.4, 8.6, 9.2, 9.7], "r²SCAN+rVV10": [-0.25, 0.4, 8.5, 9.2, 9.7], "optB88-vdW": [-0.08, 0.47, 7.8, 8.6, 9.2], "RPBE": [-0.02, 0.47, 7.8, 8.6, 9.2], "log10_prefactor": 12.7}, {"step": "AlH2(dmap)* → AlH2(dmap)(g)", "times": "2", "rev-vdW-DF2": [2.55, 2.55, -7.2, -2.6, 0.5], "r²SCAN+rVV10": [2.91, 2.91, -11.0, -5.8, -2.2], "optB88-vdW": [2.54, 2.54, -7.1, -2.6, 0.6], "RPBE": [1.4, 1.4, 5.1, 7.5, 9.1], "log10_prefactor": 19.8}, {"step": "N(CH3)3* → N(CH3)3(g)", "times": "5", "rev-vdW-DF2": [1.11, 1.11, 6.1, 7.9, 9.2], "r²SCAN+rVV10": [1.2, 1.2, 5.1, 7.1, 8.5], "optB88-vdW": [1.15, 1.15, 5.6, 7.5, 8.8], "RPBE": [0.3, 0.3, 13.0, 13.1, 13.1], "log10_prefactor": 17.6}, {"step": "2 H* → H2*", "times": "11/2", "rev-vdW-DF2": [0.8, 1.05, 2.4, 4.2, 5.6], "r²SCAN+rVV10": [0.92, 1.19, 0.9, 3.0, 4.5], "optB88-vdW": [0.87, 1.13, 1.5, 3.5, 5.0], "RPBE": [0.73, 1.05, 2.3, 4.2, 5.6], "log10_prefactor": 13.4}, {"step": "H2* → H2(g)", "times": "11/2", "rev-vdW-DF2": [0.05, 0.05, 11.5, 11.4, 11.3], "r²SCAN+rVV10": [0.05, 0.05, 11.5, 11.4, 11.3], "optB88-vdW": [0.06, 0.06, 11.3, 11.3, 11.2], "RPBE": [-0.01, 0.0, 12.1, 11.9, 11.8], "log10_prefactor": 11.8}]}]}, "competing_reactions": {"fastest_steps_of_each_reactant_and_ligand": {"Ni(dmap)2*": [{"step": "Ni(dmap)2* → Ni(dmap)* + dmap*", "values": "as above"}, {"step": "Ni(dmap)2* → Ni(CH3N(CH3)CH2C(CH3)O)(dmap)* + H*", "rev-vdW-DF2": [0.22, 1.42, 0.5, 2.9, 4.5], "r²SCAN+rVV10": [0.25, 1.42, 0.6, 2.9, 4.6], "optB88-vdW": [0.17, 1.41, 0.7, 3.0, 4.6], "RPBE": [0.52, 1.49, -0.2, 2.3, 4.0], "log10_prefactor": 15.4}, {"step": "Ni(dmap)2* + H* → Ni(dmap)* + Hdmap*", "rev-vdW-DF2": [0.8, 1.86, -5.8, -2.4, 0.0], "r²SCAN+rVV10": [0.94, 2.07, -8.0, -4.2, -1.6], "optB88-vdW": [0.95, 1.97, -6.9, -3.4, -0.8], "RPBE": [0.49, 1.87, -6.0, -2.6, -0.2], "log10_prefactor": 13.9}, {"step": "Ni(dmap)2* → Ni(dmap)2(g)", "rev-vdW-DF2": [5.39, 5.39, -37.8, -28.0, -21.1], "r²SCAN+rVV10": [5.49, 5.49, -38.9, -28.9, -21.8], "optB88-vdW": [5.6, 5.6, -40.1, -29.8, -22.6], "RPBE": [3.44, 3.44, -17.0, -10.8, -6.4], "log10_prefactor": 19.4}], "AlH3(N(CH3)3)*": [{"step": "AlH3(N(CH3)3)* → AlH2(N(CH3)3)* + H*", "values": "as above"}, {"step": "AlH3(N(CH3)3)* → AlH3* + N(CH3)3*", "rev-vdW-DF2": [0.0, 1.03, 3.4, 5.3, 6.5], "r²SCAN+rVV10": [0.12, 1.18, 1.8, 3.9, 5.4], "optB88-vdW": [-0.01, 1.02, 3.5, 5.3, 6.6], "RPBE": [0.14, 0.92, 4.6, 6.2, 7.3], "log10_prefactor": 14.3}, {"step": "AlH3(N(CH3)3)* → AlH3(N(CH3)3)(g)", "rev-vdW-DF2": [2.08, 2.08, -3.2, 0.5, 3.0], "r²SCAN+rVV10": [2.41, 2.41, -6.8, -2.5, 0.5], "optB88-vdW": [2.03, 2.03, -2.7, 0.9, 3.4], "RPBE": [1.3, 1.3, 5.1, 7.3, 8.8], "log10_prefactor": 18.7}], "dmap*": [{"step": "dmap* → CH3CHCH2N(CH3)CH3* + O*", "rev-vdW-DF2": [-1.6, 1.25, 1.2, 3.4, 4.9], "r²SCAN+rVV10": [-1.72, 1.27, 1.0, 3.2, 4.8], "optB88-vdW": [-1.67, 1.22, 1.6, 3.7, 5.2], "RPBE": [-1.5, 1.42, -0.6, 1.9, 3.7], "log10_prefactor": 14.4}, {"step": "dmap* → CH3N(CH3)CH2C(CH3)O* + H*", "rev-vdW-DF2": [-0.05, -1.5, 1.1, 3.0], "r²SCAN+rVV10": [-0.04, 1.66, -2.4, 0.4, 2.3], "optB88-vdW": [-0.12, 1.59, -1.7, 1.0, 2.9], "RPBE": [0.05, 1.6, -1.8, 0.9, 2.8], "log10_prefactor": 15.0}], "N(CH3)3*": [{"step": "N(CH3)3* → N(CH3)3(g)", "values": "as above"}, {"step": "N(CH3)3* → CH3N(CH2)CH3* + H*", "rev-vdW-DF2": [-0.57, 1.21, 1.5, 3.4, 4.8], "r²SCAN+rVV10": [-0.63, 1.29, 0.7, 2.7, 4.2], "optB88-vdW": [-0.64, 1.25, 1.1, 3.1, 4.5], "RPBE": [-0.49, 1.34, 0.1, 2.3, 3.8], "log10_prefactor": 14.1}]}, "the_precursor_alone": {"about": "One dose and purge of the precursor on the clean face at 400 °C, in rev-vdW-DF2's simulation.", "gases_given_off_less_taken_up_per_nm2": {"CH3N(CH3)CH2C(CH3)O(g)": 8100, "H2(g)": 4100, "Ni(dmap)2(g)": -4100, "CH3CHCHN(CH3)CH3(g)": 9.1, "CH3NCH2(g)": 2.1, "CH3CHCH2(g)": 1.9, "Hdmap(g)": 0.79}, "left_on_each_nm2": {"Ni*": 12, "O*": 11, "CH2CC*": 0.2, "CH3NCH*": 0.18, "CH*": 0.1, "CHCHCH*": 0.098}, "one_of_its_routes": "Ni(dmap)2(g) → Ni(s) + 2 CH3N(CH3)CH2C(CH3)O(g) + H2(g)", "steps": [{"step": "Ni(dmap)2(g) → Ni(dmap)2*", "values": "as above"}, {"step": "Ni(dmap)2* → Ni(dmap)* + dmap*", "values": "as above"}, {"step": "Ni(dmap)* → Ni(CH3N(CH3)CH2C(CH3)O)* + H*", "times": "2", "rev-vdW-DF2": [0.43, 1.5, -0.5, 1.9, 3.7], "r²SCAN+rVV10": [0.46, 1.49, -0.5, 1.9, 3.7], "optB88-vdW": [0.37, 1.47, -0.3, 2.1, 3.8], "RPBE": [0.55, 1.59, -1.5, 1.1, 3.0], "log10_prefactor": 15.1}, {"step": "Ni(CH3N(CH3)CH2C(CH3)O)* → Ni* + CH3N(CH3)CH2C(CH3)O*", "times": "2", "rev-vdW-DF2": [-0.29, 3.9, 5.3, 6.3], "r²SCAN+rVV10": [-0.16, 0.85, 3.1, 4.7, 5.8], "optB88-vdW": [-0.31, 0.81, 3.6, 5.0, 6.1], "RPBE": [-0.24, 0.99, 1.7, 3.5, 4.7], "log10_prefactor": 12.2}, {"step": "Ni* + dmap* → Ni(dmap)*", "rev-vdW-DF2": [-0.2, 0.61, 6.4, 7.5, 8.3], "r²SCAN+rVV10": [-0.34, 0.56, 6.9, 7.9, 8.6], "optB88-vdW": [-0.18, 0.62, 6.3, 7.4, 8.2], "RPBE": [-0.25, 0.69, 5.4, 6.7, 7.6], "log10_prefactor": 12.8}, {"step": "CH3N(CH3)CH2C(CH3)O* → CH3N(CH3)CH2C(CH3)O(g)", "times": "2", "rev-vdW-DF2": [3.17, 3.17, -12.5, -6.8, -2.8], "r²SCAN+rVV10": [3.34, 3.34, -14.4, -8.3, -4.1], "optB88-vdW": [3.31, 3.31, -14.0, -8.0, -3.8], "RPBE": [1.73, 1.73, 2.8, 5.8, 7.9], "log10_prefactor": 21.1}, {"step": "2 H* → H2*", "values": "as above"}, {"step": "H2* → H2(g)", "values": "as above"}, {"step": "Ni* → Ni(s)", "values": "as above"}]}, "by_thermodynamics": {"about": "Each reactant's most favourable overall reaction by itself or with the film, whatever its rate, among the calculated solids and this network's gases, by rev-vdW-DF2's free energy at 300 °C.", "Ni(dmap)2": {"reaction": "13/3 Ni2Al3(s) + Ni(dmap)2(g) → 2/3 Al2O3(s) + 29/3 NiAl(s) + 2 AlN(s) + 4 C(s) + 6 CH4(g)", "electronic energy, and free energy at 200, 300 and 400 °C with each gas at 1 bar, in eV": {"rev-vdW-DF2": [-15.43, -19.27, -19.95, -20.61], "r²SCAN+rVV10": [-16.45, -20.3, -20.97, -21.64], "optB88-vdW": [-15.83, -19.67, -20.35, -21.01], "RPBE": [-14.55, -18.4, -19.07, -19.74]}, "agreement": "The functionals agree on the sign at 300 °C, where they differ by up to 1.90 eV, or 9% of its mean size."}, "AlH3(N(CH3)3)": {"reaction": "AlH3(N(CH3)3)(g) → AlN(s) + 3 CH4(g)", "electronic energy, and free energy at 200, 300 and 400 °C with each gas at 1 bar, in eV": {"rev-vdW-DF2": [-4.87, -5.97, -6.21, -6.44], "r²SCAN+rVV10": [-5.29, -6.39, -6.63, -6.86], "optB88-vdW": [-4.94, -6.04, -6.27, -6.5], "RPBE": [-4.98, -6.09, -6.32, -6.55]}, "agreement": "The functionals agree on the sign at 300 °C, where they differ by up to 0.42 eV, or 7% of its mean size."}}, "decomposition_in_the_gas": {"method": "Single points in Gaussian bases in our DFT code, on PBE0-D3(BJ) structures, for the single steps that a search with the learned potential OrbMol-v2 found likeliest. Saddles have transition-state theory's rates, and bonds that break without one a ceiling, from rejoining at every collision. The rates are for 10 Pa of the vapour in 100 Pa of N2, and are forward ones alone, so less is lost where the products rejoin. Surfaces, chains and routes of several steps aren't counted, and can be far faster. Against 5 measured rates of silanes' and aluminium alkyls' eliminations at high pressure, the rates were off by a mean factor of 18.1 in ωB97M-V, 19.8 in PBE0-D3(BJ) and 86.0 in r²SCAN-D4. As free-energy barriers, in ωB97M-V, 8 differences between them of over 0.2 eV (0.68 on average) were 29% off, and 100% had the right sign. So ωB97M-V missed our pass mark (tenfold, with differences under 50% off and 85% right in sign). No transition metal's rate was checked, nor the slowing at low pressure. These rates aren't in the simulation.", "Ni(dmap)2": {"fastest_at_400_°C": "Ni(dmap)2 → NiH(dmap) + CH3N(CH3)CH2C(CH3)O", "doubts": ["Some of these results are doubtful; see the notes after them."], "log10 of the calculated channels' forward rate per second at 200, 300 and 400 °C": {"ωB97M-V": [-4.7, -1.4, 0.9], "PBE0-D3(BJ)": [-3.3, -0.3, 1.9], "r²SCAN-D4": [-3.3, 0.2, 2.5], "ωB97M(2)": [-8.7, -3.2, 0.1], "CCSD(T)": [-6.8, -1.6, 0.8]}, "notes_on_the_results": {"doubts": ["The total lacks Ni(dmap)2 → Ni(dmap)(CH3) + CH3N(CH3)CH2CHO, which has no rate but may be faster.", "The fastest channel, Ni(dmap)2 → NiH(dmap) + CH3N(CH3)CH2C(CH3)O, needs a change of spin, so its real rate may be lower by many powers of ten.", "ωB97M-V's energy of Ni(dmap)2 → NiH(dmap) + CH3N(CH3)CH2C(CH3)O is 44 kJ/mol below CCSD(T)'s 293 (both electronic), so the main value is unsure.", "The energy of Ni(dmap)2 → NiH(dmap) + CH3N(CH3)CH2C(CH3)O by ωB97M(2) lies 49 kJ/mol outside the other functionals' 243 to 262 (all electronic). Either side may be wrong."]}}, "AlH3(N(CH3)3)": {"fastest_at_400_°C": "AlH3(N(CH3)3) → AlH3 + N(CH3)3", "log10 of a ceiling on the calculated channels' forward rate per second at 200, 300 and 400 °C": {"ωB97M-V": [2.3, 4.2, 5.3], "PBE0-D3(BJ)": [2.3, 4.2, 5.3], "r²SCAN-D4": [2.0, 4.1, 5.2], "ωB97M(2)": [2.2, 4.2, 5.3], "CCSD(T)": [2.1, 4.1, 5.3]}}}}, "simulated_growth": {"about": "Simulated every 25 °C. Growth is the metal's atoms a nm² in the last cycle, and counts from 0.15. It's unlimited, as in chemical vapour deposition, if it's over 30 or if a dose of the precursor by itself still deposits over a quarter as much after 200 to 1,900 s of it, on the shared steps, which lack any traps or routes that this cycle's add. That deposit may then still be changing, by tenfold or more. What one reactant deposits otherwise is named at about that share, and etching is a net loss of the metal. Such rates assume an endless supply of gas. Self-limited growth needn't be saturated, since the cycle may clear the residues that stop a reactant by itself. A window is where growth is self-limited, the metal's share of the deposit is within 9 at.% of the film's, the precursor doesn't go on depositing with its residues, and no foreign solid is named. One is named only if it's favoured at the end of every dose (in unlimited growth, of the precursor's), among the elements and the incomplete set of compounds, nearly all binary, that were calculated. The face also has to hold over one atom a nm² of each of its foreign elements, even if only in whole ligands, so a solid may be favoured within a window too. Of several, the one that gains most for each of its atoms is named, though another may be more stable. Where the cycles swing, and no solid passes that test in all of them, one that passes it in over half of them is named. All four functionals put every checked deposition from a halide, a carbonyl or RuO4 too far uphill, by about half of its enthalpy's mean size, so a lack of growth, or etching, may be false even where they agree.", "doubt": "Any metal from the precursor by itself grows at this compound face's rates, though it would soon cover the face, so such growth may be false. As the precursor lands, a ligand already lets go of much of its hold on the metal, so its binding includes that, and its first barriers aren't those of the whole molecule. Whether a search finds such a form is partly chance, and can make similar precursors' binding differ by over 2 eV. The precursor's carbon has no sink in the model's main runs, so any that stays shuts the face, and limits the growth by assumption. A lack of deposition by the precursor alone, or a window's upper end, is therefore no sign that it's stable. In the other limit, if its carbon can also become graphite with no barrier, which may be too easy, the precursor alone first goes on depositing at 225 °C in rev-vdW-DF2. Only bare C atoms and chains become graphite, so any other fragments can jam the face, and delay that by over 100 K. In rev-vdW-DF2 at 50 °C a dose converts or removes nearly all of the main solid in the one layer within reach, so with a deeper reach it might go on. Near or below the simulated amounts of O*, DFT's layers rebuild the face or react, so their saturation is unsure, and a real face may go on reacting.", "rev-vdW-DF2": {"outcomes": {"50 °C": "the cycles deposit an excess of the co-reactant's metal, off the film's composition, with solid Al2O3 favoured; a dose converts or removes nearly all of the main solid within reach, so the amounts may depend on that assumed depth; the co-reactant by itself, from the clean face, goes on depositing its own metal", "75 to 225 °C": "the cycles deposit an excess of the co-reactant's metal, off the film's composition, with solid AlN favoured; the co-reactant by itself, from the clean face, goes on depositing its own metal", "250 °C": "the cycles deposit an excess of the co-reactant's metal, off the film's composition, with solid Al2O3 favoured; the co-reactant by itself, from the clean face, goes on depositing its own metal", "275 °C": "unlimited growth, off the film's composition, with solid Al2O3 favoured; the co-reactant by itself, from the clean face, goes on depositing its own metal; the precursor by itself deposits more if its residues can form Ni3C (which is unstable to its elements at 300 °C, and so stands for an impure film)", "300 to 475 °C": "the cycles deposit an excess of the co-reactant's metal, off the film's composition, with solid Al2O3 favoured; the co-reactant by itself, from the clean face, goes on depositing its own metal", "500 to 575 °C": "the cycles deposit an excess of the co-reactant's metal, off the film's composition, with solid Al2O3 favoured; a dose converts or removes nearly all of the main solid within reach, so the amounts may depend on that assumed depth; the co-reactant by itself, from the clean face, goes on depositing its own metal", "600 °C": "the cycles deposit an excess of the co-reactant's metal, off the film's composition, with solid Al2O3 favoured; the co-reactant by itself, from the clean face, goes on depositing its own metal", "625 to 650 °C": "the cycles deposit an excess of the co-reactant's metal, off the film's composition, with solid Al2O3 favoured; a dose converts or removes nearly all of the main solid within reach, so the amounts may depend on that assumed depth; the co-reactant by itself, from the clean face, goes on depositing its own metal"}, "°C": [100, 150, 200, 250, 300, 350, 400], "Ni in a cycle": [2.2, 1.4, 1.3, 1.4, 1.6, 1.6, 1.9], "Al in a cycle": [8900000, 11000000, 11000000, 11000000], "Ni from the precursor alone, with no sink for its carbon": [0, 0.018, 0.011, 0.32, 0.053, 0.023, 0.068], "the same if its residues can form solids": [0, 0.018, 0.011, 0.3, 0.038, 0.023, 0.1], "Ni from the precursor alone, if its residues can form solids, and its carbon graphite, with no barrier": [0, 0.018, 0.023, 1.5, 0.17, 0.023, 0.1], "atoms from AlH3(N(CH3)3) alone, in one dose after a long exposure of the clean face": [12000000, 1600000, 830000], "still_changing_in_the_last_cycle": "250 to 300 °C", "C left in broken ligands by its first dose": [0, 0, 3.8, 10, 10, 8.0, 1.5]}, "r²SCAN+rVV10": {"outcomes": {"50 °C": "growth, off the film's composition, with solid Al2O3 favoured; the co-reactant by itself, from the clean face, goes on depositing its own metal", "75 °C": "growth, with solid Al2O3 favoured; a dose converts or removes nearly all of the main solid within reach, so the amounts may depend on that assumed depth; the co-reactant by itself, from the clean face, goes on depositing its own metal", "100 °C": "growth, off the film's composition, with solid AlN favoured; a dose converts or removes nearly all of the main solid within reach, so the amounts may depend on that assumed depth; the co-reactant by itself, from the clean face, goes on depositing its own metal", "125 to 275 °C": "the cycles deposit an excess of the co-reactant's metal, off the film's composition, with solid AlN favoured; the co-reactant by itself, from the clean face, goes on depositing its own metal", "300 to 650 °C": "the cycles deposit an excess of the co-reactant's metal, off the film's composition, with solid Al2O3 favoured; the co-reactant by itself, from the clean face, goes on depositing its own metal"}, "°C": [100, 150, 200, 250, 300, 350, 400], "Ni in a cycle": [3.6, 1.6, 1.4, 1.7, 2.3, 1.5, 1.8], "Al in a cycle": [30, 8800000, 11000000], "Ni from the precursor alone, with no sink for its carbon": [-0.012, 0.017, 0.028, 0.086, 0.0091, 0.0094, 0.017], "Ni from the precursor alone, if its residues can form solids, and its carbon graphite, with no barrier": [-0.012, 0.017, 0.028, 0.17, 0.014, 0.0094, 0.02], "atoms from AlH3(N(CH3)3) alone, in one dose after a long exposure of the clean face": [34, 4900000], "still_changing_in_the_last_cycle": "275 to 300 °C", "C left in broken ligands by its first dose": [0, 0, 3.6, 10, 9.4, 5.2, 0.21]}, "optB88-vdW": {"°C": [100, 150, 200, 250, 300, 350, 400], "Ni in a cycle": [3.2, 1.6, 1.5, 3.6, 3.2, 1.4, 1.4], "Al in a cycle": [3300000, 9800000, 9200000, 11000000], "Ni from the precursor alone, with no sink for its carbon": [0, 0.061, 0.0075, 0.12, 0.025, 0.024, 0.13], "the same if its residues can form solids": [0, 0.061, 0.0075, 0.11, 0.029, 0.024, 0.19], "Ni from the precursor alone, if its residues can form solids, and its carbon graphite, with no barrier": [0, 0.061, 0.023, 0.79, 0.03, 0.024, 0.19], "atoms from AlH3(N(CH3)3) alone, in one dose after a long exposure of the clean face": [3200000, 8400000, 1600000, 1200000], "still_changing_in_the_last_cycle": "225 to 325 °C", "C left in broken ligands by its first dose": [0, 0, 6.9, 11, 9.9, 5.0, 0.76]}, "RPBE": {"outcomes": {"50 to 75 °C": "the cycles deposit an excess of the co-reactant's metal, off the film's composition, with solid Al2O3 favoured; the co-reactant by itself, from the clean face, goes on depositing its own metal", "100 °C": "the cycles deposit an excess of the co-reactant's metal, off the film's composition, with solid AlN favoured; the co-reactant by itself, from the clean face, goes on depositing its own metal", "125 to 200 °C": "the cycles deposit an excess of the co-reactant's metal, off the film's composition, with solid Al2O3 favoured; the co-reactant by itself, from the clean face, goes on depositing its own metal", "225 to 275 °C": "unlimited growth, off the film's composition, with solid AlN favoured; the co-reactant by itself, from the clean face, goes on depositing its own metal", "300 to 650 °C": "unlimited growth, off the film's composition, with solid Al2O3 favoured; the co-reactant by itself, from the clean face, goes on depositing its own metal"}, "°C": [100, 150, 200, 250, 300, 350, 400], "Ni in a cycle": [2.4, 2.5, 1.3, 1.9, 1.3, 0.47, 1.5], "Al in a cycle": [1100000, 4300000, 9200000], "Ni from the precursor alone, with no sink for its carbon": [0, 0, 0.21, 1.9, 16, 160, 1100], "Ni from the precursor alone, if its residues can form solids, and its carbon graphite, with no barrier": [0, 0, 0.21, 2.0, 17, 170, 1200], "atoms from AlH3(N(CH3)3) alone, in one dose after a long exposure of the clean face": [1100000, 4400000, 9200000], "still_changing_in_the_last_cycle": "175 to 200, 250 and 300 to 375 °C", "C left in broken ligands by its first dose": [0, 0, 0.014, 0.62, 0.056, 0.012, 0.0064]}, "rev-vdW-DF2, if every adsorbate crowds every other": {"50 to 150 °C": "no growth of Ni2Al3, with solid Al2O3 favoured; the co-reactant by itself, from the clean face, goes on depositing its own metal", "175 °C": "the cycles deposit an excess of the co-reactant's metal, off the film's composition, with solid AlN favoured; the co-reactant by itself, from the clean face, goes on depositing its own metal", "200 °C": "the cycles deposit an excess of the co-reactant's metal, off the film's composition, with solid Al2O3 favoured; the co-reactant by itself, from the clean face, goes on depositing its own metal", "225 °C": "the cycles deposit an excess of the co-reactant's metal, with solid Al2O3 favoured; the co-reactant by itself, from the clean face, goes on depositing its own metal", "250 to 650 °C": "no growth of Ni2Al3, with solid Al2O3 favoured; the co-reactant by itself, from the clean face, goes on depositing its own metal"}}, "one_simulated_cycle": {"about": "Cycle 100 of rev-vdW-DF2's simulation at 50 °C, on each nm². Only the largest amounts are given.", "doses": [{"dose": "Ni(dmap)2", "gases_given_off_less_taken_up": {"AlH2(dmap)(g)": 4.6, "Ni(dmap)2(g)": -4.4}, "left_after_its_purge": {"Al*": 8.5, "dmap*": 3.7, "Al(dmap)*": 2.6}, "change_in_solids": {"Al(s)": -13, "NiAl3(s)": 4.2, "Ni2Al3(s)": 0.066}}, {"dose": "AlH3(N(CH3)3)", "gases_given_off_less_taken_up": {"H2(g)": 170, "AlH3(N(CH3)3)(g)": -120, "N(CH3)3(g)": 120, "AlH2(dmap)(g)": 4.1}, "left_after_its_purge": {"Al*": 12, "H*": 3.2, "AlH*": 1.7, "dmap*": 1.5, "AlH3*": 1.0, "AlH2(dmap)*": 0.58}, "change_in_solids": {"NiAl3(s)": 0.13, "Ni2Al3(s)": -0.054}}]}, "simulated_window_up_to_400_°C": {"rev-vdW-DF2": "none", "r²SCAN+rVV10": "none", "optB88-vdW": "none", "RPBE": "none", "agreement": "No functional has one.", "rev-vdW-DF2, if every adsorbate crowds every other": "none"}}